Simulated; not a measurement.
{"title": "A matched pair for the selective deposition of ZrO₂: Zr(NMe₂)₄, with SiMe₂(NMe₂)₂ as the inhibitor, on Cu(111) and on ZrO₂", "precursor": "Zr(NMe₂)₄ [tetrakis(dimethylamido)zirconium]", "inhibitor": "SiMe₂(NMe₂)₂ [bis(dimethylamino)dimethylsilane]", "co-reactant": "H₂O [water]", "series": ["Selective deposition: Zr(NMe₂)₄ [tetrakis(dimethylamido)zirconium], after each inhibitor, on two surfaces. The first is bare Cu(111), and the second is hydroxylated monoclinic ZrO₂(-111), with 4.5 bridging OH per nm²"], "method": "Plane-wave PAW DFT, on periodic slabs. Learned potentials quenched any glass and proposed the poses and paths, and r²SCAN+rVV10 refined the lowest, so it gives the structures, bond lengths and charges. The other functionals' energies are single points on those structures, with hybrids only where the slab has a gap. A lower pose or path may exist, and only a few sorts of first reaction were searched. On a layer those were up to three sorts at what is left of the surface, and one attack on the inhibitor.", "known_errors": "Such calculations failed our test of whether they predict a measured selectivity. A kinetic rule, which we fixed beforehand, turned their energies into a call of growth on one surface, on the other, or with no selectivity. It was right for 22 of 50 published cases (44%), where always saying “no selectivity” is right for 25. Of the 25 selective cases it got 6 and had 3 backwards, and it called 9 of the other 25 selective. Where all the functionals agreed it was right for 19 of 38. On 24 further cases it got 11, as does that same guess. This tests the slabs, the energies and that rule together, and says nothing of any one energy's accuracy. The simpler comparisons of rates that are given here weren't tested themselves, and neither they nor the methods' agreement should be read as a forecast of whether or where a film grows. Each surface is one small, ideal patch, which is taken to stay as it is. A rate is that of the most reactive site that was found, however scarce, so a face with few such sites can seem as reactive as one with many. Steps, grain boundaries, dirt, later reactions, the precursor's decomposition in the gas and the growth of nuclei are left out, so a ratio of first steps' rates isn't a film's selectivity. This method's transition states missed our check against measurements: r²SCAN+rVV10 put 18 of 19, mostly of small molecules on silicon and metals, lower against the gas than experiments do, and was off by 0.38 eV on average (76% of their mean size, or 3.7 decades in a rate at 250 °C), and rev-vdW-DF2 by 0.30 eV (59%). A second check judged r²SCAN+rVV10's mean errors by pass marks that we fixed beforehand. Its measurements are mostly of small molecules, and its desorptions mostly of weakly bound ones, near 200 K. The 55 free-energy barriers to desorption from metals were 22% off, mostly too high, which passes, but is no better than guessing one value for all (rev-vdW-DF2 was 30% off, mostly too low, and misses). Without Au and Ag r²SCAN+rVV10's error is 32%, which would miss. The 31 on bare oxides and graphite were 18% off, which passes (rev-vdW-DF2 was 29% off, and misses). The 20 prefactors of desorption were 1.5 decades off, mostly too high, which only just passes, but is no better than guessing one value for all. The 16 free-energy barriers to a first reaction on metals were 26% off, mostly too low, which misses (rev-vdW-DF2 was 26% off, mostly too low, and misses). The 14 free-energy barriers to a layer's decomposition on metals were 51% off, mostly too high, which misses, and is no better than guessing one value for all (rev-vdW-DF2 was 50% off, and misses). The worst was four times too high, in a perfect layer that left its fragments no free site, and 3 more layers gave no value. The 10 chances that a precursor reacts at a collision were 4.2 decades off, too high in 8, which misses, and is no better than guessing one value for all (rev-vdW-DF2 was 4.0 decades off, too high in 8, and misses). About half of those references are our estimates from the dose that saturates a face, whereas the calculation is for its best site. The 12 chances that H₂ or CH₄ reacts at a collision with a metal were 1.6 decades off, too high in 12, which passes (rev-vdW-DF2 was 1.0 decades off, too high in 10, and passes). The 43 full layers' densities were 27% off, which misses. On metals the outcome was right for 42 of 43 molecules that react on heating, and 18 of 27 that leave whole, which misses. Another 5 of its slowest cases hadn't ended. No rate was checked for a precursor of Mo, Ru or Hf, on a native oxide, or for any precursor on a layer.", "definitions": "Energies are electronic ones, in eV, with no zero-point term. A binding energy, a top and a reaction energy count from the surface and the molecule apart, and are negative where they lie lower. A reaction's top is its highest saddle, or what stands in for one, and its products may lie higher still. Its barrier is that top above the whole molecule's bound state, as it's given. No barrier was searched between that state and the gas or a path's start, so the desorption barrier is taken as the binding's size. A reaction's values are those of the site where its path was followed, and its product may lie lower at another. A table of the fastest reaction's rates takes each method's own fastest at each temperature. But on a layer each reaction's way in from the gas was followed too, and gives the top where it's the harder step. A layer's loss counts from the intact layer, with any co-reactant apart. It's that of one of the better-held molecules, so a weaker one may go sooner, and the last ones later. A method that has no value for it is given r²SCAN+rVV10's in the fates. Those and the uptakes are a freshly dosed layer's, before any co-reactant. A star marks what is bound to the surface, and ·H a molecule or ligand that has taken up a hydrogen.", "rates": {"about": "Rates are by transition-state theory, from each named method's energies on r²SCAN+rVV10's structures, with a value for each temperature. The spread is the range of the methods' logarithms. rev-vdW-DF2 and optB88-vdW are close kin, so their agreement shows little. Gases are ideal, with their translation, rigid rotation, symmetry number and spin. Calculated vibrations are r²SCAN+rVV10's harmonic ones, of the whole molecule and of the surface's light atoms that it engages. A small imaginary one counts as real, and any under 50 cm⁻¹ is raised to that. Estimated vibrations come from a rule of ours, which turns a gas's rigid motions into soft vibrations and is fitted to calculated ones, so their prefactors are only typical ones. On 919 calculated states, most of them outside that fit, it misses the free energy's thermal part by 12% on average (about 13-fold in a rate at 280 °C), and by far more with bulky ligands, so it's shifted to match a like calculated state where there is one. For a bulky precursor that is bonded or reacting on an insulator's layer, that shift instead comes from fits of ours to how tightly its structure is held, made on about 4,000 calculated states. With each face left out in turn, they miss those states' thermal part by 5% on average (about threefold in a rate at 250 °C). They're less sure in the most crowded states, and at a top that is no saddle. Every site is taken to cover 0.2 nm², to match the calculated one, to ignore its neighbours and to trap each molecule that strikes it while it's empty. Desorption follows from that by detailed balance. “At once” marks a constant over kT/h, about 10¹³ s⁻¹, where this theory fails and no spread is given. A reaction's rate is how fast an unreacted site is converted for good, if that were its only reaction. A product can fall back until its by-product leaves, or until a further step uses it up, which is assumed to take a second. Only the time that a site spends unreacted is counted, so a rate can exceed that step's. A layer's group that leaves as a molecule counts as lost only once it's in the gas. An H atom that splits off an arriving molecule on a metal is assumed not to return. The rate includes the wait for a molecule, so it can't exceed the collisions, and methods that all reach that limit may still differ on the barrier. Tunnelling, other conformers and a weakly bound molecule's free gliding are left out, so the spread isn't the whole error. These are single steps on an ideal face, and not rates of growth.", "celsius": [150, 250, 350], "pressures_Pa": {"precursor": 10, "inhibitor": 100, "co-reactant": 100}}, "surfaces": {"Cu(111)": {"is": "bare Cu(111)", "work_function_eV": {"r²SCAN+rVV10": 4.93}}, "ZrO₂": {"is": "hydroxylated monoclinic ZrO₂(-111), with 4.5 bridging OH per nm²", "note": "Every OH bridges two Zr, whereas half of those on the like face of HfO₂ are terminal, so the two differ in their sites as well as their cation.", "slab's_band_edges_from_the_vacuum_eV": {"r²SCAN+rVV10": {"highest_filled": -6.52, "lowest_empty": -2.09}, "HSE06-D3(BJ)": {"highest_filled": -7.22, "lowest_empty": -1.67}}}}, "precursor_on_the_clean_surfaces": {"Cu(111)": {"cell": "0.88 nm², 64 atoms before the gas, 4×4 k-points and 510 eV", "doubts": ["Some of these results are doubtful; see the notes after them."], "whole_molecule": {"held_by": "2 bonds between its N and the face's Cu and 4 bonds between its Zr and the face's Cu", "shortest_distances_Å": {"its N to the face's Cu": 2.04, "its Zr to the face's Cu": 2.91}, "its_most_stretched_bond": "Zr–N, by 12%", "bader_charge_of_the_bound_molecule_e": 0.05, "binding_energy_eV": {"r²SCAN+rVV10": -2.07, "rev-vdW-DF2": -1.43, "optB88-vdW": -1.67, "spread": "0.64 eV (31%)"}, "vibrations": "calculated", "desorption": {"log10_prefactor_per_second_at_250_C": 22.5, "log10_rate_constant_per_second": {"r²SCAN+rVV10": [-1.3, 3.3, 6.3], "rev-vdW-DF2": [6.3, 9.4, 11.5], "optB88-vdW": [3.4, 7.1, 9.6], "spread": [7.6, 6.1, 5.2]}}}, "fastest_reaction_by_r²SCAN+rVV10_at_250_C": {"equation": "Zr(NMe₂)₄ → C₈H₂₃N₄Zr* + H*, by C–H scission", "doubts": ["Some of these results are doubtful; see the notes after them."], "sort": "scission of one of its C–H bonds", "lengths_at_its_top_Å": {"C–H, parting": 1.68}, "bader_charge_of_the_gas's_atoms_at_its_end_e": 0.09, "reaction_energy_eV": {"r²SCAN+rVV10": -1.49, "rev-vdW-DF2": -0.93, "optB88-vdW": -1.11, "spread": "0.56 eV (38%)"}, "vibrations": "calculated and estimated", "log10_prefactor_per_second_at_250_C": 14.3, "notes_on_the_results": {"doubts": ["By r²SCAN+rVV10 at 250 °C its H could return within a second, so its rate holds only if that H is carried off.", "On its path the molecule comes near its periodic image, so the values include that contact.", "Its reaction energy is that of a lower form of the product, to which no way was calculated."]}}, "other_reactions": [{"equation": "Zr(NMe₂)₄ → Zr(NMe₂)₃* + NMe₂*", "doubts": ["Some of these results are doubtful; see the notes after them."], "r²SCAN+rVV10": {"reaction_energy_eV": -1.8}, "notes_on_the_results": {"doubts": ["At 250 °C its product mostly falls back.", "On its path the molecule comes near its periodic image, so the values include that contact.", "Its reaction energy is that of a lower form of the product, to which no way was calculated."]}}], "notes_on_the_results": {"doubts": ["The bound molecule comes within 2.7 Å of its periodic image, so its energy includes that contact."]}}, "ZrO₂": {"cell": "1.33 nm², 126 atoms before the gas, 1×1 k-points and 540 eV", "doubts": ["Some of these results are doubtful; see the notes after them."], "whole_molecule": {"held_by": "2 bonds between its Zr and the face's O, 2 bonds between its N and the face's Zr and 1 hydrogen bond between its N and the face's H", "shortest_distances_Å": {"its Zr to the face's O": 2.18, "its N to the face's Zr": 2.41, "its N to the face's H": 1.94}, "its_most_stretched_bond": "Zr–N, by 14%", "bader_charge_of_the_bound_molecule_e": 0.07, "binding_energy_eV": {"r²SCAN+rVV10": -3.07, "rev-vdW-DF2": -2.44, "optB88-vdW": -2.83, "HSE06-D3(BJ)": -3.25, "ωB97M-V": -3.32, "spread": "0.88 eV (29%)"}, "vibrations": "calculated", "desorption": {"log10_prefactor_per_second_at_250_C": 25.5, "log10_rate_constant_per_second": {"r²SCAN+rVV10": [-9.2, -2.6, 1.9], "rev-vdW-DF2": [-1.7, 3.5, 7.0], "optB88-vdW": [-6.4, -0.2, 3.9], "HSE06-D3(BJ)": [-11.4, -4.3, 0.5], "ωB97M-V": [-12.2, -5.0, -0.1], "spread": [10.5, 8.5, 7.1]}}}, "fastest_reaction_by_r²SCAN+rVV10_at_250_C": {"equation": "O–H* + Zr(NMe₂)₄ → O–Zr(NMe₂)₃* + HNMe₂", "doubts": ["Its top is the highest structure on the lowest way through all that DFT's search calculated, and may be no true saddle.", "Some of these results are doubtful; see the notes after them."], "sort": "exchange of its NMe₂ with the face's O–H", "lengths_at_its_top_Å": {"O–H, parting": 1.18, "H–N, forming": 1.37, "Zr–O, forming": 2.15}, "reaction_energy_with_the_by_product_in_the_gas_eV": {"r²SCAN+rVV10": -3.21, "rev-vdW-DF2": -2.76, "optB88-vdW": -3.01, "HSE06-D3(BJ)": -3.55, "ωB97M-V": -3.41, "spread": "0.79 eV (25%)"}, "desorption_barrier_of_the_by_product_eV": {"r²SCAN+rVV10": 0.7, "rev-vdW-DF2": 0.63, "optB88-vdW": 0.76, "HSE06-D3(BJ)": 0.72, "ωB97M-V": 0.69, "spread": "0.13 eV (19%)"}, "vibrations": "calculated", "log10_prefactor_per_second_at_250_C": 13.0, "notes_on_the_results": {"doubts": ["An approximate top stands in for its transition state, so its rate is rough."]}}, "other_reactions": [{"equation": "Zr(NMe₂)₄ → Zr(NMe₂)₃* + NMe₂*, with further changes of bonds", "doubts": ["Some of these results are doubtful; see the notes after them."], "r²SCAN+rVV10": {"reaction_energy_eV": -4.16}, "notes_on_the_results": {"doubts": ["Another proposed path, which might be lower, came to nothing in DFT.", "Bonds other than its own changed too, and the energies include that.", "A path with a saddle 0.12 eV lower was passed over, for its poorer product or its other stages."]}}], "notes_on_the_results": {"doubts": ["The face has rearranged under the bound molecule, in that 1 of its Zr–O bonds parted. The binding includes that, and no barrier to it was searched for."]}}}, "inhibitor_on_the_clean_surfaces": {"Cu(111)": {"cell": "0.88 nm², 64 atoms before the gas, 4×4 k-points and 510 eV", "whole_molecule": {"held_by": "no bond or hydrogen bond, going by distances", "shortest_distances_Å": {"its N to the face's Cu": 2.35}, "its_most_stretched_bond": "Si–N, by 3%", "bader_charge_of_the_bound_molecule_e": 0.01, "binding_energy_eV": {"r²SCAN+rVV10": -1.16, "rev-vdW-DF2": -0.77, "optB88-vdW": -0.94, "spread": "0.39 eV (34%)"}, "vibrations": "calculated", "desorption": {"log10_prefactor_per_second_at_250_C": 19.7, "log10_rate_constant_per_second": {"r²SCAN+rVV10": [6.9, 9.4, 11.0], "rev-vdW-DF2": [11.5, "at once", "at once"], "optB88-vdW": [9.5, 11.5, 12.8], "spread": [4.6, null, null]}}}, "fastest_reaction_by_r²SCAN+rVV10_at_250_C": {"equation": "SiMe₂(NMe₂)₂ → C₆H₁₇N₂Si* + H*, by C–H scission", "doubts": ["Some of these results are doubtful; see the notes after them."], "sort": "scission of one of its C–H bonds", "lengths_at_its_top_Å": {"C–H, parting": 1.96}, "bader_charge_of_the_gas's_atoms_at_its_end_e": -0.38, "reaction_energy_eV": {"r²SCAN+rVV10": -0.47, "rev-vdW-DF2": -0.07, "optB88-vdW": -0.18, "spread": "0.40 eV (85%)"}, "vibrations": "calculated", "log10_prefactor_per_second_at_250_C": 14.9, "notes_on_the_results": {"doubts": ["By r²SCAN+rVV10 at 250 °C its H could return within a second, so its rate holds only if that H is carried off.", "Its reaction energy is that of a lower form of the product, to which no way was calculated."]}}, "other_reactions": [{"equation": "SiMe₂(NMe₂)₂ → SiMe₂(NMe₂)* + NMe₂*", "doubts": ["Some of these results are doubtful; see the notes after them."], "r²SCAN+rVV10": {"reaction_energy_eV": -0.65}, "notes_on_the_results": {"doubts": ["At 250 °C its product mostly falls back.", "Another proposed path, which might be lower, came to nothing in DFT.", "On its path the molecule comes near its periodic image, so the values include that contact.", "Its reaction energy is that of a lower form of the product, to which no way was calculated."]}}]}, "ZrO₂": {"cell": "1.33 nm², 126 atoms before the gas, 1×1 k-points and 540 eV", "doubts": ["Some of these results are doubtful; see the notes after them."], "whole_molecule": {"held_by": "2 bonds between its N and the face's Zr", "shortest_distances_Å": {"its N to the face's Zr": 2.59}, "its_most_stretched_bond": "Si–N, by 4%", "bader_charge_of_the_bound_molecule_e": 0.07, "binding_energy_eV": {"r²SCAN+rVV10": -1.58, "rev-vdW-DF2": -1.29, "optB88-vdW": -1.58, "HSE06-D3(BJ)": -1.77, "ωB97M-V": -1.74, "spread": "0.48 eV (30%)"}, "vibrations": "calculated", "desorption": {"log10_prefactor_per_second_at_250_C": 21.0, "log10_rate_constant_per_second": {"r²SCAN+rVV10": [3.9, 7.2, 9.4], "rev-vdW-DF2": [7.5, 10.1, 11.8], "optB88-vdW": [4.0, 7.3, 9.5], "HSE06-D3(BJ)": [1.7, 5.4, 7.9], "ωB97M-V": [2.0, 5.7, 8.1], "spread": [5.8, 4.7, 3.9]}}}, "fastest_reaction_by_r²SCAN+rVV10_at_250_C": {"equation": "O–H* + SiMe₂(NMe₂)₂ → O–SiMe₂(NMe₂)* + HNMe₂", "sort": "exchange of its NMe₂ with the face's O–H", "lengths_at_its_top_Å": {"O–H, parting": 1.67, "H–N, forming": 1.05, "Si–O, forming": 2.52}, "reaction_energy_with_the_by_product_in_the_gas_eV": {"r²SCAN+rVV10": -1.55, "rev-vdW-DF2": -1.38, "optB88-vdW": -1.57, "HSE06-D3(BJ)": -1.8, "ωB97M-V": -1.6, "spread": "0.42 eV (27%)"}, "desorption_barrier_of_the_by_product_eV": {"r²SCAN+rVV10": 0.46, "rev-vdW-DF2": 0.35, "optB88-vdW": 0.48, "HSE06-D3(BJ)": 0.49, "ωB97M-V": 0.48, "spread": "0.14 eV (30%)"}, "vibrations": "calculated", "log10_prefactor_per_second_at_250_C": 13.6}, "other_reactions": [{"equation": "SiMe₂(NMe₂)₂ → SiMe₂(NMe₂)* + NMe₂*", "doubts": ["Some of these results are doubtful; see the notes after them."], "r²SCAN+rVV10": {"reaction_energy_eV": -1.2}, "notes_on_the_results": {"doubts": ["A path with a saddle 0.11 eV lower was passed over, for its poorer product or its other stages.", "Its reaction energy is that of a lower form of the product, to which no way was calculated."]}}], "notes_on_the_results": {"doubts": ["The face has rearranged under the bound molecule, in that 1 of its Zr–O bonds parted. The binding includes that, and no barrier to it was searched for."]}}}, "inhibitor_layers": {"Cu(111)": {"form": "a layer of SiC₆H₁₇N₂ from SiMe₂(NMe₂)₂, held by C–Cu bonds (SiMe₂(NMe₂)₂ → SiC₆H₁₇N₂* + ½ H₂)", "molecules_in_the_cell": 3, "molecules_per_nm2": 2.0, "height_Å": 6.1, "bonds_to_the_face": {"C–Cu": {"for_each_molecule": 1.7, "mean_Å": 2.16}, "N–Cu": {"for_each_molecule": 0.7, "mean_Å": 2.19}}, "share_of_the_face_hidden_from_above": 0.95, "widest_opening_from_above_Å": 1.1, "widest_opening_with_one_missing_Å": 5.5, "energy_of_adding_the_first_eV": {"r²SCAN+rVV10": -0.42, "rev-vdW-DF2": 0.03, "optB88-vdW": -0.05, "spread": "0.45 eV (107%)"}, "notes_on_the_results": {"doubts": ["By r²SCAN+rVV10 this form wouldn't be taken up in 100 s at 100 Pa and then stay for a second, between 100 and 300 °C, so the layer may not form.", "At 200 °C, with the inhibitor at 100 Pa and what it gives off at 0.1 Pa, this layer's free energy is about 1.4 eV a cell above that of the clean face, by r²SCAN+rVV10 and a lone molecule's thermal terms. So it would fill only with more of the inhibitor, or less of that gas."]}}, "ZrO₂": {"form": "a layer of SiC₄H₁₂N from SiMe₂(NMe₂)₂, held by Si–O and N–Zr bonds, in place of some of the face's H (SiMe₂(NMe₂)₂ + H* → SiC₄H₁₂N* + C₂H₇N)", "molecules_in_the_cell": 3, "molecules_per_nm2": 2.3, "height_Å": 4.0, "bonds_to_the_face": {"Si–O": {"for_each_molecule": 1.0, "mean_Å": 1.61}, "N–Zr": {"for_each_molecule": 1.0, "mean_Å": 2.64}}, "share_of_the_face_hidden_from_above": 0.89, "widest_opening_from_above_Å": 1.6, "widest_opening_with_one_missing_Å": 6.4, "face's_protons_left_in_the_cell": {"O–H": 3}, "energy_of_adding_the_first_eV": {"r²SCAN+rVV10": -1.61, "rev-vdW-DF2": -1.39, "optB88-vdW": -1.58, "HSE06-D3(BJ)": -1.72, "ωB97M-V": -1.71, "spread": "0.33 eV (20%)"}, "loss_by_heat": {"equation": "C₄H₁₂NOSi* + H* → C₄H₁₃NOSi", "doubts": ["Some of these results are doubtful; see the notes after them."], "note": "In r²SCAN+rVV10 its top is crossed far faster than this, and the rate is set by the escape of what leaves.", "reaction_energy_with_the_by_product_adsorbed_eV": {"r²SCAN+rVV10": 0.81, "rev-vdW-DF2": 0.76, "optB88-vdW": 0.81, "HSE06-D3(BJ)": 0.78, "ωB97M-V": 0.87, "spread": "0.11 eV (14%)"}, "reaction_energy_with_the_by_product_in_the_gas_eV": {"r²SCAN+rVV10": 2.8, "rev-vdW-DF2": 2.45, "optB88-vdW": 2.79, "HSE06-D3(BJ)": 2.96, "ωB97M-V": 3.06, "spread": "0.61 eV (22%)"}, "vibrations": "calculated", "log10_rate_per_molecule_per_second": {"r²SCAN+rVV10": [-11.5, -5.4, -1.2], "rev-vdW-DF2": [-7.3, -2.0, 1.6], "optB88-vdW": [-11.4, -5.3, -1.2], "HSE06-D3(BJ)": [-13.4, -6.9, -2.5], "ωB97M-V": [-14.6, -7.9, -3.3], "spread": [7.3, 5.9, 4.9]}, "notes_on_the_results": {"doubts": ["Its saddle is very loose, or another motion's."]}}, "loss_by_H₂O": {"equation": "C₄H₁₂NOSi* + H₂O → C₄H₁₃NOSi + OH*", "doubts": ["Some of these results are doubtful; see the notes after them."], "vibrations": "calculated", "notes_on_the_results": {"doubts": ["A stretch of its way has no located saddle, and a higher one may lie there."]}}}}, "precursor_on_a_full_layer": {"Cu(111)": "It wasn't calculated, since this layer isn't shown to stay at any of these temperatures, by any of the methods.", "ZrO₂": {"cell": "1.33 nm², with 177 atoms in the slab and its layer, 1×1 k-points and a cutoff of 540 eV", "whole_molecule": {"held_by": "no bond or hydrogen bond, going by distances", "shortest_distances_Å": {"its N to an inhibitor's H": 2.51}, "height_of_its_Zr_above_the_undisturbed_layer's_highest_heavy_atom_Å": 3.4, "bader_charge_of_the_bound_molecule_e": 0.01, "binding_energy_eV": {"r²SCAN+rVV10": -0.62, "rev-vdW-DF2": -0.54, "optB88-vdW": -0.82, "HSE06-D3(BJ)": -0.7, "ωB97M-V": -0.7, "spread": "0.28 eV (45%)"}, "vibrations": "estimated", "desorption": {"log10_rate_constant_per_second": {"r²SCAN+rVV10": [12.9, "at once", "at once"], "rev-vdW-DF2": ["at once", "at once", "at once"], "optB88-vdW": [10.6, 12.2, "at once"], "HSE06-D3(BJ)": [12.0, "at once", "at once"], "ωB97M-V": [12.0, "at once", "at once"]}}}, "notes_on_the_results": {"doubts": ["The search met a form of the layer that lies 0.27 eV below the one that it was given, and its energies count from that."]}}}, "precursor_on_a_layer_with_one_molecule_missing": {"Cu(111)": "It wasn't calculated, since this layer isn't shown to stay at any of these temperatures, by any of the methods.", "ZrO₂": {"cell": "1.33 nm², with 160 atoms in the slab and its layer, 1×1 k-points and a cutoff of 540 eV", "not_searched": ["The products of scission of its Zr–NMe₂ bond didn't keep their bonds as DFT relaxed them."], "whole_molecule": {"held_by": "bonding of its Zr to the face's O and bonding of its N to the face's Zr", "shortest_distances_Å": {"its N to the face's Zr": 2.45, "its Zr to the face's O": 2.31}, "height_of_its_Zr_above_the_undisturbed_layer's_highest_heavy_atom_Å": -0.8, "bader_charge_of_the_bound_molecule_e": 0.06, "binding_energy_eV": {"r²SCAN+rVV10": -2.08, "rev-vdW-DF2": -1.56, "optB88-vdW": -2.06, "HSE06-D3(BJ)": -2.18, "ωB97M-V": -2.36, "spread": "0.80 eV (38%)"}, "vibrations": "estimated", "desorption": {"log10_prefactor_per_second_at_250_C": 24.6, "log10_rate_constant_per_second": {"r²SCAN+rVV10": [1.0, 5.6, 8.6], "rev-vdW-DF2": [7.2, 10.6, 12.8], "optB88-vdW": [1.3, 5.8, 8.8], "HSE06-D3(BJ)": [-0.2, 4.6, 7.8], "ωB97M-V": [-2.3, 2.9, 6.3], "spread": [9.5, 7.7, 6.5]}}}, "fastest_reaction_by_r²SCAN+rVV10_at_250_C": {"equation": "O–H* + Zr(NMe₂)₄ → O–Zr(NMe₂)₃* + HNMe₂", "sort": "exchange of its NMe₂ with the face's O–H", "lengths_at_its_top_Å": {"O–H, parting": 1.14, "H–N, forming": 1.4, "Zr–O, forming": 2.81}, "reaction_energy_with_the_by_product_in_the_gas_eV": {"r²SCAN+rVV10": -2.54, "rev-vdW-DF2": -2.09, "optB88-vdW": -2.46, "HSE06-D3(BJ)": -2.83, "ωB97M-V": -2.84, "spread": "0.75 eV (30%)"}, "desorption_barrier_of_the_by_product_eV": "The products lie under 0.1 eV higher apart than where the path ended, which may be a strained state.", "vibrations": "estimated", "log10_prefactor_per_second_at_250_C": 11.9}, "other_reactions": [{"equation": "O–[C₄H₁₂NSi]* + Zr(NMe₂)₄ → O–Zr(NMe₂)₃* + [C₄H₁₂NSi]NMe₂*, where the inhibitor's group is in square brackets", "doubts": ["Some of these results are doubtful; see the notes after them."], "r²SCAN+rVV10": {"reaction_energy_eV": 0.38}, "notes_on_the_results": {"doubts": ["Its saddle wasn't followed down to the reactants and the products.", "Other bonds changed too, or an inhibitor was pushed up, and the energies include that."]}}]}}, "comparison": {"about": "These are calculated steps on ideal slabs, and no forecast of whether or where a film grows, even where the methods agree. A rule that we built on such steps called 22 of 50 published cases of selective deposition rightly (44%), where always saying “no selectivity” gets 25. What follows comes from the same states as the rates above. The precursor's uptake is how often an empty site gains it for at least a second. Where the bound molecule stays that long, every collision is assumed to count, less any that a calculated saddle before that state turns back. Otherwise it's the collisions times the chance of its likeliest reaction that leaves its central atom there. It has a range where a product can fall back or carry that atom off, or where the whole molecule, if it ignored its neighbours, would fill most sites but leaves within a second, as the further step that uses that state up takes a second or no time. Where r²SCAN+rVV10 has a by-product leave within that second, its calculated exit is the further step, and gives no range. By our own criterion the inhibitor stays where a lone molecule takes the layer's form within 100 s at 100 Pa, and then can't return to the gas within a second. A form that loses an H to a metal, or an acidic one to a bare metallic nitride's N or a metal's adsorbed O (whose hop to the metal is assumed), stays instead unless it's over 0.2 eV uphill in free energy, with that H adsorbed or gone as H₂ at 0.1 Pa, and always where we lack the H's energy. The layer is then taken to be complete, unless heat removes one of its molecules, or takes one over the top of a scission on a metal (other than a β hydrogen's), within a second, which may only thin it, and the precursor then has no rate. Nor has it where a form that wouldn't last crosses such a top, or loses one of two fragments other than H, sooner than it returns to the gas. Otherwise, where no form stays the surface is taken to be clean, though a few molecules may still break there, and where only another form does, whose layer wasn't calculated, the precursor has no rate. A layer is full by our own cut-off on what a further molecule gains, and a missing molecule's site is as it was before the inhibitor came. Further bonds, cross-links and reactions of a molecule's leftover ligands are left out, and only a few sorts of loss were searched. A form that has given off a by-product is assumed not to return, though on a hydroxylated oxide it might, by taking a neighbouring OH's proton.", "the_inhibitor's_fate": {"Cu(111)": {"r²SCAN+rVV10": ["has no known fate (its layer's energies and a lone molecule's disagree)", "doesn't stay", "doesn't stay"], "rev-vdW-DF2": ["doesn't stay", "doesn't stay", "doesn't stay"], "optB88-vdW": ["doesn't stay", "doesn't stay", "doesn't stay"]}, "ZrO₂": {"r²SCAN+rVV10": ["stays", "stays", "stays"], "rev-vdW-DF2": ["stays", "stays", "thins or decomposes"], "optB88-vdW": ["stays", "stays", "stays"], "HSE06-D3(BJ)": ["stays", "stays", "stays"], "ωB97M-V": ["stays", "stays", "stays"]}}, "log10_of_the_precursor's_uptake_on_Cu(111)_over_that_on_ZrO₂": {"without the inhibitor": {"r²SCAN+rVV10": [0.0, 0.0, 0.0], "rev-vdW-DF2": [-0.1, -1.1, -2.2], "optB88-vdW": [0.0, -0.1, -0.9], "spread": [0.1, 1.1, 2.2]}}, "at_250_C": {"without the inhibitor": "By r²SCAN+rVV10, on Cu(111) the precursor is taken up by reacting (Zr(NMe₂)₄ → C₈H₂₃N₄Zr* + H*, by C–H scission), at about 10^4 s⁻¹. On Cu(111) that holds only if the H that it loses doesn't return. On ZrO₂ the precursor binds by 3.1 eV and stays, and is assumed to be taken up at every collision, which is an upper limit, as any barrier on its way in is left out. On ZrO₂ the face has to rearrange to reach its bound state. Its calculated uptake is within tenfold on the two by r²SCAN+rVV10 and optB88-vdW, but at least tenfold faster on ZrO₂ by rev-vdW-DF2. It's over 1 s⁻¹ on both by all 3 methods."}}, "run_times": {"about": "Measured hours of all the calculations that this pair draws on, most of which other records share. A card is a GPU.", "programs": ["dft", "dft", "PET-MAD-S 1.6.0", "simple-dftd3 1.7"], "r²SCAN+rVV10": {"core_hours": 1378.26}, "rev-vdW-DF2": {"core_hours": 82.94}, "optB88-vdW": {"core_hours": 107.09}, "HSE06-D3(BJ)": {"core_hours": 79.66, "card_hours": 0.21}, "ωB97M-V": {"core_hours": 341.08, "card_hours": 0.43}, "searches, and other runs": {"core_hours": 756.45, "card_hours": 0.24}}}